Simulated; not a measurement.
{"formula": "ZrNb4Ru5", "space_group": "P4/mmm", "property": "Mössbauer parameters", "of": {"nucleus": "99Ru"}, "method": {"name": "r²SCAN", "program": "dft", "known_error": "In our tests its isomer shifts missed 11 measured ones by 0.06 mm/s on average, of a range of 1.9."}, "notes": ["The parameters are for atoms at rest. Velocities are for the γ ray of 89.4 keV. The coupling is eQVzz, for the excited level's tabulated quadrupole moment Q of +231 mb (Stone, IAEA, INDC(NDS)-0833, 2021). A site's number counts its element's sites in the structure's order.", "The hyperfine field rests on the calculated magnetic order, leaves out its orbital and dipolar parts, which can be as large, and isn't given as a value. In our tests on two oxides, with parallel spins, it was 0.9 and 2.9 times the measured one.", "The isomer shift is against Ru metal, from the density at the nucleus by a straight line that is fitted to the measured shifts of 11 sites. Four of those are complex ions, which we calculated in salts of our own choice. We haven't compared this nucleus's calculated couplings with measured ones.", "The gradients are those of the magnetic state, whose order, uneven filling of the orbitals or slight distortion can give a site a gradient or an asymmetry that the structure's symmetry forbids."], "caution": "The crystal's structure or ground state is in some doubt; see the notes after the results.", "structure": {"cell": {"a": 3.212, "c": 15.607}, "sites": [["Zr", "1a", 0, 0, 0], ["Nb", "2g", 0, 0, 0.2051], ["Nb", "2g", 0, 0, 0.4016], ["Ru", "1d", 0.5, 0.5, 0.5], ["Ru", "2h", 0.5, 0.5, 0.1062], ["Ru", "2h", 0.5, 0.5, 0.3042]], "relaxed_in": "r²SCAN", "starting_structure": "a calculated one from the Alexandria database"}, "values": {"sites": {"Ru1": {"isomer_shift_mm_per_s": 0.03, "quadrupole_coupling_mm_per_s": -0.24, "Vzz_1e21_V_per_m2": -3.1, "asymmetry": 0, "Vzz_axis": "along c (towards a neighbouring Ru)", "contact_hyperfine_field_T": null}, "Ru2": {"isomer_shift_mm_per_s": -0.01, "quadrupole_coupling_mm_per_s": -0.03, "Vzz_1e21_V_per_m2": -0.42, "asymmetry": 0, "Vzz_axis": "along c", "contact_hyperfine_field_T": null}, "Ru3": {"isomer_shift_mm_per_s": 0.04, "quadrupole_coupling_mm_per_s": -0.25, "Vzz_1e21_V_per_m2": -3.18, "asymmetry": 0, "Vzz_axis": "along c (towards a neighbouring Ru)", "contact_hyperfine_field_T": null}}, "mean_isomer_shift_mm_per_s": 0.02}, "ground_state": {"method": "r²SCAN", "program": "dft", "energy_above_hull_meV_per_atom": 82, "magnetic_order": "ferromagnetic", "kind_of_order_is_decided_in_this_method": false}, "notes_on_the_results": {"notes": ["At Ru1 the calculation gives a contact hyperfine field of +2.9 T, counted as positive along the crystal's net spin moment.", "At Ru2 the calculation gives a contact hyperfine field of −3.5 T, counted as positive along the crystal's net spin moment.", "At Ru3 the calculation gives a contact hyperfine field of +2.9 T, counted as positive along the crystal's net spin moment.", "By Löwdin's projections, Ru1's d orbitals hold 7.31 electrons, and dxy + dx²−y² − (dxz + dyz)/2 − dz² is 0.00, with z along the axis of Vzz; Ru2's d orbitals hold 7.37 electrons, and dxy + dx²−y² − (dxz + dyz)/2 − dz² is 0.00, with z along the axis of Vzz; Ru3's d orbitals hold 7.30 electrons, and dxy + dx²−y² − (dxz + dyz)/2 − dz² is −0.01, with z along the axis of Vzz. These counts move charge from anions to cations, so they compare only between sites with like neighbours, and to about 0.03 electron. A positive imbalance makes Vzz more positive, but uneven p orbitals, which aren't counted, often outweigh it.", "The remaining notes are on the crystal's structure and ground state.", "The magnetic order is undecided, since the lowest states are too close to rank with confidence. DFT often gives a metal weak moments that the real one lacks, so this one's may not be real.", "The ground state leaves out spin–orbit coupling, which is strong on Ru, and can change or remove the moments, and with them the order and any gap."]}, "run_times": {"this_property": ["r²SCAN single point with electric field gradients, 2 runs (10 atoms, spin-polarised): 48 s (1,176 k-points) and 1.8 min (2,592 k-points) on 16 vCPUs.", "r²SCAN single point (10 atoms, 576 k-points, spin-polarised): 34 s on 16 vCPUs (AMD EPYC).", "Together these used 50 vCPU-minutes."]}}